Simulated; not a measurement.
{"formula": "Ba5In4Te4S7", "space_group": "Imm2", "property": "the gap and the moments in a hybrid functional", "method": {"name": "a hybrid functional, starting from the crystal as relaxed in r²SCAN+rVV10", "program": "dft", "settings": {"hybrid": "B3LYP"}, "run_in": "B3LYP", "as_run": ["The DFT code calculated the crystal as relaxed in r²SCAN+rVV10, with no atom moved, in B3LYP, which has 20% exact exchange at every range, with parameters fitted to molecules."], "in_general": "Bands and any moments are made self-consistent in the hybrid from the ground state's magnetic order, with atoms held and without spin–orbit coupling. The less a crystal screens, the more exact exchange it needs. In our tests against 125 nonmagnetic solids' measured gaps, HSE06 was mostly nearer where PBE0 gave under 5 eV, which averaged 0.5 too wide. PBE0 was nearer above. Beyond 6.5 eV both fell short. The DFT code gives the levels and the moments, and our own scripts find the band edges among them.", "caveats": ["Spin–orbit coupling, which is left out, may narrow this gap. In our tests on 257 tellurides, pooled over methods from PBE and r²SCAN to hybrids and G₀W₀, it took 0.2 eV off the gap in the median, and up to 0.6."]}, "notes": ["The DFT code calculated the crystal as relaxed in r²SCAN+rVV10, with no atom moved, in B3LYP, which has 20% exact exchange at every range, with parameters fitted to molecules."], "structure": {"cell": {"a": 4.391, "b": 39.104, "c": 7.361}, "sites": [["Ba", "2a", 0, 0, 0], ["Ba", "4d", 0, 0.1134, 0.1506], ["Ba", "4d", 0, 0.1846, 0.6505], ["In", "4d", 0, 0.302, 0.6298], ["In", "4d", 0, 0.4458, 0.0092], ["Te", "4d", 0, 0.0893, 0.6524], ["Te", "4d", 0, 0.2407, 0.0633], ["S", "2b", 0, 0.5, 0.1831], ["S", "4d", 0, 0.3418, 0.8835], ["S", "4d", 0, 0.3474, 0.3977], ["S", "4d", 0, 0.4476, 0.6744]], "relaxed_in": "r²SCAN+rVV10", "starting_structure": "a measured one from the Crystallography Open Database"}, "values": {"band_gap_by_B3LYP_in_eV": 2.4}, "notes_on_the_results": {"notes": ["Band gap (B3LYP): 2.40 eV, direct, at Γ. The valence bands are as high at the zone-boundary point k = (0, 1, 0), to within 0.01 eV. Spin–orbit coupling, which is left out, may narrow this gap. In our tests on 257 tellurides, pooled over methods from PBE and r²SCAN to hybrids and G₀W₀, it took 0.2 eV off the gap in the median, and up to 0.6. r²SCAN+rVV10's own gap is 1.66 eV, and direct. Here k is in the reciprocal axes of the conventional cell."]}, "run_times": {"this_calculation": ["B3LYP single point with band energies (20 atoms, 36 k-points, bands at 3 k-points): 1.7 min on 32 vCPUs (Intel Xeon)."]}}